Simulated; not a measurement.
{"formula": "Cs2Ac2NpSe6", "space_group": "C2/m", "property": "refractive index and optical absorption", "method": {"name": "r²SCAN+rVV10 by independent particles, moved to HSE06's gap, without excitons, local fields, phonons or spin–orbit coupling", "program": "dft", "known_error": "We have no test on magnets, and in our tests on 54 other crystals with direct gaps over 1.2 eV, it missed the refractive index measured below the gap by 3% on average."}, "notes": ["In a magnet one shift for all transitions is crude, and those within an ion's own shell, which colour many such crystals, are missing. With Np, spin–orbit coupling could lower the edge by anything from almost nothing to about 1.2 eV, and no value from this spectrum is corrected for that. If p, d or f levels of Np form a band edge, spin–orbit coupling mixes them, which can brighten a weak or forbidden transition, though not one that parity forbids, and can shrink the spread between polarisations. r²SCAN+rVV10 misplaces the f levels of Np, so the transitions from or to them are unreliable.", "Spin–orbit coupling, which is left out, splits a partly filled f shell, and may change the gap and this spectrum markedly.", "The onsets share the error of HSE06's gap. We have no test on such magnets, and in our tests on four magnetic dioxides of actinides HSE06 missed the measured gap by 0.3 eV on average.", "The remaining notes are on the crystal's structure and ground state.", "A partly filled 5f shell has several states in r²SCAN, and a calculation can end in one that is up to 0.1 eV per atom above the lowest, with another gap and another ranking of the magnetic orders.", "The ground state's moments on neptunium are the spins alone, without the orbital moments that spin–orbit coupling brings. The real moments on neptunium, and their order, may be quite different, or they may vanish.", "r²SCAN puts the filled 5f levels of neptunium too high and the empty ones too low, so the real gap may be much wider than r²SCAN's.", "With spin–orbit coupling a gap in r²SCAN+rVV10 is usually too narrow, so it needn't be nearer the real one than the gap without.", "r²SCAN+rVV10 can choose the wrong magnetic order, or give one to a crystal that really has none."], "caution": "The crystal's structure or ground state is in some doubt; see the notes after the results.", "values": {"refractive_index_at_long_wavelengths": 2.13, "electronic_permittivity": 4.53, "refractive_index_at_589_nm": 2.25, "refractive_index_at_589_nm_by_polarisation": {"perpendicular to the ab plane": 2.13, "at 3° from a": 2.3, "at 3° from b": 2.31}, "birefringence_at_long_wavelengths": 0.134, "birefringence_at_589_nm": 0.182, "abbe_number": null, "onset_of_direct_absorption_at_1_per_μm_eV": 2.69, "onset_above_band_gap_eV": 0.2, "onset_of_direct_absorption_at_10_per_μm_eV": 3.85, "direct_absorption_at_589_nm_per_μm": 0, "efficiency_of_an_ideal_solar_cell_0.5_μm_thick_by_direct_absorption_percent": 8.0}, "structure": {"cell": {"a": 7.744, "b": 13.252, "c": 8.821, "beta": 107.38}, "sites": [["Cs", "4g", 0, 0.1724, 0], ["Ac", "4h", 0, 0.3343, 0.5], ["Np", "2c", 0, 0, 0.5], ["Se", "4i", 0.24, 0, 0.3106], ["Se", "8j", 0.2191, 0.155, 0.6894]], "relaxed_in": "r²SCAN+rVV10", "starting_structure": "a calculated one from the Alexandria database"}, "ground_state": {"method": "r²SCAN+rVV10", "program": "dft", "energy_above_hull_meV_per_atom": 45, "magnetic_order": "antiferromagnetic"}, "notes_on_the_results": {"notes": ["Every transition is moved up by 1.08 eV, which makes the least direct gap 2.49 eV, as in HSE06. That is also its band gap.", "The transition across r²SCAN+rVV10's least direct gap is forbidden or nearly so: its Kane energy 2|p|²/m is under 0.01 eV. The first transition at that point whose mean Kane energy is 1 eV or more lies 2.12 eV higher.", "Some polarisation reaches 1 per μm at 2.66 eV, and at 2.81 eV all of them do, a spread of 0.14 eV. The first polarisation lies at 9° from b and the last at 7° from a, 90° apart. In between, the strongest absorption falls back to 1.2 per μm, at 2.77 eV.", "Up to 9 eV, the mean ε₂, smoothed by 0.1 eV, has peaks of 4.9 at 5.2 eV and 6.8 at 7.7 eV.", "The mean index rises by 0.1242 from 656 to 486 nm, for an Abbe number of 10.0, which doesn't count, since the crystal absorbs at or near those wavelengths.", "Sunlight (AM1.5G) offers 6.3 mA/cm² above the band gap of 2.49 eV, of which a film 500 nm thick on a mirror, with no reflection at its front, absorbs 4.0. With only the radiative loss of a perfect absorber with that gap, a film's efficiency would be 8.0%.", "The remaining notes are on the crystal's structure and ground state.", "The ground state's band edges weren't searched for again with spin–orbit coupling, so its gap with that may be too wide."]}, "run_times": {"this_property": ["HSE06 single point with band energies, 2 runs (22 atoms, 6 k-points, bands at 3 k-points, spin-polarised): 19 to 20 min each on 32 vCPUs (Intel Xeon).", "PBEsol+U single point, 2 runs (22 atoms, 4 k-points, spin-polarised): 71 s to 11 min each on 4 vCPUs (Intel Xeon).", "PBEsol+U search for the lowest filling of the orbitals (22 atoms, 4 k-points, spin-polarised, light settings): 6.7 min on 4 vCPUs (Intel Xeon).", "r²SCAN+rVV10 single point with independent-particle optics, 2 runs (22 atoms, 60 k-points, spin-polarised): 21 min (1 k-point for the optics, 111 empty bands) and 92 min (216 empty bands, k·p interpolation between the k-points) on 32 vCPUs (Intel Xeon).", "Together these used 82 vCPU-hours."]}}